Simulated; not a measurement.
{"formula": "SrTe3S6", "space_group": "Cmc2_1", "property": "spin–orbit splittings at the band edges", "method": {"name": "r²SCAN with spin–orbit coupling", "program": "dft", "known_error": "In our tests on 11 semiconductors with no atom heavier than tellurium, r²SCAN's split-off energies were typically 5% under the measured ones (in Carrier and Wei, arXiv:cond-mat/0403409), while its gaps are usually too narrow, and its spin splittings have had only one test against measurement (Sakano et al., arXiv:1205.3005)."}, "notes": ["The bands, and so the gap, were made self-consistent with spin–orbit coupling, with no atom moved.", "Coordinates of k are in the reciprocal axes of the conventional cell.", "The remaining notes are on the crystal's structure and ground state.", "Without spin–orbit coupling, a narrow gap in r²SCAN+rVV10 of a compound of Sb, Te, Hg or Tl can be too wide as well as too narrow."], "structure": {"cell": {"a": 10.188, "b": 14.487, "c": 7.084}, "sites": [["Sr", "4a", 0, 0.2288, 0], ["Te", "4a", 0, 0.0536, 0.398], ["Te", "8b", 0.1713, 0.4249, 0.6768], ["S", "4a", 0, 0.3159, 0.5465], ["S", "4a", 0, 0.4327, 0.9666], ["S", "8b", 0.1728, 0.0688, 0.8665], ["S", "8b", 0.2078, 0.1954, 0.3229]], "relaxed_in": "r²SCAN+rVV10", "starting_structure": "a calculated one from the Alexandria database"}, "values": {"r²SCAN_gap_without_the_coupling_eV": 0.75, "r²SCAN_gap_with_the_coupling_eV": 0.65, "valence_top_at": "near k = (0, 0.5, 0)", "conduction_bottom_at": "near k = (0.42, 0, 0)", "valence_spin_splitting_meV": 38, "conduction_spin_splitting_meV": 160}, "ground_state": {"method": "r²SCAN+rVV10", "program": "dft", "energy_above_hull_meV_per_atom": 79, "magnetic_order": "none"}, "notes_on_the_results": {"notes": ["Without the coupling, neither edge is a threefold level that lies clear of the other bands, so no split-off energy is given.", "Spins at the valence edge: the band's two branches lie 38 meV apart, with their spins along [1 0 0]. The edge is a valley away from the k-points at which time reversal makes them meet, so it has no linear coefficient. Of such points the band comes nearest to the edge at Γ, 72 meV lower, near which its branches part by 2αk, with α of 0.10 eV Å across [0 0 1] and next to nothing along it.", "Spins at the conduction edge: the band's two branches lie 163 meV apart, with their spins along [0 1 0]. The edge is a valley away from the k-points at which time reversal makes them meet, so it has no linear coefficient. Of such points the band comes nearest to the edge at the zone-boundary point k = (0.5, 0.5, 0), 170 meV higher, near which its branches part by 2αk, with α of 1.20 eV Å roughly along [3 2 0], 0.45 roughly along [3 −2 0], and 0.13 at right angles to both."]}, "run_times": {"this_property": ["r²SCAN single point (20 atoms, 24 k-points): 17 s on 4 vCPUs (AMD EPYC).", "r²SCAN single point (20 atoms, 90 k-points): 19 s on 16 vCPUs (AMD EPYC).", "r²SCAN single point with band energies, 2 runs (20 atoms, 54 k-points): 17 s (bands at 21 k-points) and 19 s (bands at 61 k-points) on 16 vCPUs (AMD EPYC).", "r²SCAN+SOC single point with band energies (20 atoms, 36 k-points, with a search for the band edges over many further k-points): 74 s on 16 vCPUs (AMD EPYC).", "Together these used 36 vCPU-minutes."]}}